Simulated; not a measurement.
{"formula": "LaSi2P6", "space_group": "Cmc2_1", "property": "point defect", "of": {"defect": "Se on P's site", "site": ["P", "8b", 0.2053, 0.1233, 0.0386]}, "method": {"name": "HSE06 supercell at one k-point, with the atoms held where r²SCAN left them after a search in PBEsol, and corrected for its size", "program": "VASP 6.6.1, with our DFT code for the band gap and the permittivities, and pydefect 0.10.1 for the correction", "known_error": "Twenty donors' levels were 0.13 eV from measured ones on average, but the eight deeper than 0.1 eV were 0.3 off and the worst 1.2."}, "notes": ["Charges from +1 to −1 were calculated, in a supercell of 72 atoms whose images lie 10.2 Å apart. There, at one mean-value k-point, away from Γ, VASP relaxed 13 defect structures with PBEsol, and then, with r²SCAN, the best at each charge that the defect held. A relaxation stops, often at its first step in the second functional, once it is predicted to gain under 4 meV more in the first or 8 meV in the second, and that gain is counted. One that runs out of steps may have up to 50 meV left. The size correction (after Kumagai and Oba) uses a static permittivity of 13.4 to 15.2 by axis. Of three sites it is on the one that is lowest at a charge of +1, by 0.76 and 1.70 eV in PBEsol. Its other charges were started only there, and on another site its levels may differ. Of the 16 sites that P has, only three were calculated.", "Only the nearest neighbours are listed, so longer bonds may be left out."], "caution": "Some of these results are doubtful; see the notes after them.", "structure": {"cell": {"a": 10.183, "b": 28.373, "c": 10.474}, "sites": [["La", "4a", 0, 0.0413, 0], ["La", "4a", 0, 0.234, 0.4611], ["La", "4a", 0, 0.31, 0.9804], ["La", "4a", 0, 0.4187, 0.575], ["Si", "8b", 0.1608, 0.0807, 0.3981], ["Si", "8b", 0.1707, 0.4336, 0.2164], ["Si", "8b", 0.1712, 0.1785, 0.1899], ["Si", "8b", 0.1772, 0.1649, 0.8569], ["P", "4a", 0, 0.0429, 0.2981], ["P", "4a", 0, 0.0774, 0.7182], ["P", "4a", 0, 0.1554, 0.7239], ["P", "4a", 0, 0.2267, 0.1732], ["P", "4a", 0, 0.3173, 0.6979], ["P", "4a", 0, 0.3455, 0.3666], ["P", "4a", 0, 0.4257, 0.9362], ["P", "4a", 0, 0.4683, 0.113], ["P", "8b", 0.1537, 0.0478, 0.5964], ["P", "8b", 0.1553, 0.3547, 0.223], ["P", "8b", 0.1604, 0.458, 0.8238], ["P", "8b", 0.1653, 0.2669, 0.6898], ["P", "8b", 0.1995, 0.4707, 0.4014], ["P", "8b", 0.2035, 0.156, 0.3953], ["P", "8b", 0.2053, 0.1233, 0.0386], ["P", "8b", 0.2063, 0.2415, 0.8851]], "relaxed_in": "r²SCAN", "starting_structure": "a calculated one from the Materials Project"}, "values": {"host_band_gap_eV": 1.46, "stable_charges": [1, -1], "transition_levels": [{"charges": "+1/-1", "above_valence_band_eV": 1.24, "below_conduction_band_eV": 0.22}]}, "ground_state": {"method": "r²SCAN", "program": "our DFT code", "energy_above_hull_meV_per_atom": 0, "magnetic_order": "none"}, "notes_on_the_results": {"notes": ["VASP then ran HSE06 on two of the defect's structures and on the perfect cell, with the atoms held. Those are the states that were stable in r²SCAN or might become so, and the hybrid hasn't tested any other charge. The valence-band top is the perfect cell's highest level, moved by r²SCAN's step from its k-point to the true top, and the gap of 1.5 eV is HSE06's by our DFT code.", "As the Fermi level rises through the gap, the defect's charge goes from +1 to −1. (+1/−1) lies 1.24 eV above the valence-band top and 0.22 eV below the conduction-band bottom. It takes more than one electron at once (negative U), and there the charge 0 lies 0.16 eV higher by a hydrogen-like estimate.", "Counting from the valence-band top, the study from r²SCAN's energies, in the same gap, has (+1/−1) at 1.18 eV.", "At a charge of +1, it has 2 Si at 2.39 Å, where P had 2 Si at 2.26 Å. At a charge of −1, it has 2 Si at 2.38 Å, where P had 2 Si at 2.26 Å.", "Much of the conduction-band bottom lies on La, whose 4f levels r²SCAN misplaces, so the defect's levels are less sure than usual.", "The remaining notes are on the crystal's structure and ground state.", "At its size, the gap in r²SCAN is typically 20 to 40% too narrow, by our tests, and can be under half the real one."]}, "run_times": {"this_property": ["Our DFT code, r²SCAN single point (72 atoms, 15 k-points): 26 s on 16 vCPUs (AMD EPYC).", "Our DFT code, HSE06 single point with band energies (72 atoms, 6 k-points, bands at 3 k-points): 45 min on 32 vCPUs (AMD EPYC).", "Our DFT code, r²SCAN single point with band energies (72 atoms, 15 k-points, bands at 4 k-points): 34 s on 16 vCPUs (AMD EPYC).", "Our DFT code, r²SCAN DFPT Γ-point phonons, permittivity and Born charges with their ground state (72 atoms, 3×3×3 k-mesh, further k-points of its own for the field's response): 34 min on 16 vCPUs (AMD EPYC).", "pydefect, finite-size charge corrections, 14 runs: 2 to 3 s each on 4 vCPUs, summing to 39 s.", "Its runs, timed or not, include those on the perfect crystal, and the semilocal search for the defect's structures."]}}